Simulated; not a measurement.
{"formula": "MgAl2TeSe3", "space_group": "P1", "property": "surface energy and band edges", "of": {"face": "(1 -1 0)", "terminations": ["Te, with Al at 0.10 Å beneath it as cut", "MgAlSe2, with Se at 2.01 Å beneath it as cut"]}, "method": {"name": "r²SCAN+rVV10 on a slab", "program": "dft"}, "notes": ["The cut breaks 2.2 Al–Se (2.40 Å), 2.2 Al–Te (2.60 Å) and 2.2 Mg–Se (2.58 Å) bonds per nm², for the two new faces together.", "The slab's two sides differ, so its energy and stress are their means, and any pair of numbers is in the order of the terminations.", "The slab is bare and stoichiometric. A learned potential (PET-OMat) chose its cut.", "The values leave out spin–orbit coupling.", "The remaining notes are on the crystal's structure and ground state.", "The gap in r²SCAN+rVV10 is typically 20 to 30% too narrow, by our tests."], "caution": "Some of these results are doubtful; see the notes after them.", "structure": {"cell": {"a": 5.813, "b": 5.918, "c": 6.777, "alpha": 114.17, "beta": 114.57, "gamma": 91.13}, "sites": [["Mg", "1a", 0, 0, 0], ["Al", "1a", 0.2155, 0.739, 0.4786], ["Al", "1a", 0.4734, 0.5148, 0.9916], ["Te", "1a", 0.5923, 0.1392, 0.7078], ["Se", "1a", 0.1052, 0.6082, 0.7261], ["Se", "1a", 0.372, 0.4054, 0.2553], ["Se", "1a", 0.8476, 0.8663, 0.2523]], "relaxed_in": "r²SCAN+rVV10", "starting_structure": "a calculated one from the Open Quantum Materials Database", "slab": {"atoms": 42, "thickness_A": 25.1, "surface_cell": {"a": 6.78, "b": 6.91, "gamma": 106.3}}}, "values": {"mean_surface_energy_J_per_m2": null, "ionisation_energy_eV": null, "electron_affinity_eV": null}, "ground_state": {"method": "r²SCAN+rVV10", "program": "dft", "energy_above_hull_meV_per_atom": 11, "magnetic_order": "none"}, "notes_on_the_results": {"notes": ["As cut, the slab has an electric field inside, from a polar cut or from charge that passes between its sides, and it wasn't relaxed. Another termination of this face needn't have one. Such a field tilts a slab's levels, and makes its energy depend on its thickness. So its figures are unreliable, and none is given as a value."], "on_the_method": {"known_error": "None applies, since it gives no value."}}, "run_times": {"this_property": ["The learned potential PET-OMat, first guess at the structure, which DFT may not use (7 atoms): 10 s on 4 vCPUs (AMD EPYC).", "The learned potential PET-OMat, screening and relaxations of candidate slabs, 6 runs (at most 128 atoms): from 37 s (1 face) to 3.0 min (12 faces) on 16 vCPUs, summing to 8.4 min.", "r²SCAN+rVV10 single point, 28 runs: from 8 s (14 atoms, 40 k-points) to 3.8 min (56 atoms, 50 k-points, cell with vacuum) on 16 vCPUs (AMD EPYC), summing to 26 min.", "r²SCAN+rVV10 single point, 5 runs (7 atoms): from 8 s (54 k-points) to 14 s (60 k-points) on 4 vCPUs (AMD EPYC), summing to 52 s.", "r²SCAN+rVV10 relaxation in a fixed cell, 2 runs (6 k-points, cell with vacuum): 46 s (42 atoms, 7 steps) and 2.3 min (56 atoms, 11 steps) on 16 vCPUs (AMD EPYC).", "r²SCAN+rVV10 single point with band energies (56 atoms, 8 k-points, bands at 22 k-points, cell with vacuum): 1.9 min on 16 vCPUs (AMD EPYC).", "r²SCAN+rVV10 single point with band energies, 2 runs (7 atoms, bands at 1 k-point): 12 s (45 k-points) and 15 s (4×4×4 k-mesh) on 4 vCPUs (AMD EPYC).", "HSE06 single point with band energies (7 atoms, 4×4×4 k-mesh, bands at 1 k-point): 26 s on 16 vCPUs (AMD EPYC).", "HSE06 single point (42 atoms, 6 k-points, cell with vacuum): 2.5 min on 16 vCPUs (AMD EPYC).", "Together these used 11 vCPU-hours.", "These runs were for 9 cuts of its faces together."]}}